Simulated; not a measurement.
{"formula": "MoC4O4F6", "space_group": "P-1", "property": "lattice thermal conductivity", "of": {"temperature_K": 300}, "method": {"name": "the phonons' Boltzmann equation with three-phonon, four-phonon and isotope scattering but none by spins, and wave-like tunnelling between branches, on forces from r²SCAN+U+rVV10", "program": "The DFT code, phono3py 4.13 and FourPhonon 1.3, with our own scripts for the force constants", "known_error": "In our tests near 300 K, some in PBEsol, crystals that were too anharmonic for this method or had imaginary modes came out at 0.3 to 4 times the measured value."}, "notes": ["The forces are those of the antiferromagnetic state that was calculated, at 0 K. Heat that the spins carry is left out, and so is their scattering of phonons. That scattering would lower the lattice's part, above all where the spins are disordered. In our test at 300 K, MnF₂, MnO and MnTe, and NiO and Fe₂O₃ with a U, came out at 0.7 to 1.4 times their measured conductivities, but Cr₂O₃ at 3.4 times.", "An element's sites are numbered in the order in which the structure lists them.", "Wavevectors q are in the reciprocal axes of the conventional cell.", "The remaining notes are on the crystal's structure and ground state.", "r²SCAN+U+rVV10 can choose the wrong magnetic order, or give one to a crystal that really has none."], "caution": "Some of these results are doubtful; see the notes after them.", "values": {"conductivity_W_per_m_K": null}, "structure": {"cell": {"a": 5.689, "b": 7.86, "c": 8.693, "alpha": 85.79, "beta": 83.55, "gamma": 79.98}, "sites": [["Mo", "2i", 0.1737, 0.076, 0.4498], ["C", "2i", 0.0344, 0.8498, 0.2287], ["C", "2i", 0.0403, 0.7701, 0.071], ["C", "2i", 0.3031, 0.7342, 0.6278], ["C", "2i", 0.4825, 0.5956, 0.7084], ["O", "2i", 0.0872, 0.7201, 0.6426], ["O", "2i", 0.1266, 0.1886, 0.6702], ["O", "2i", 0.1892, 0.9422, 0.2417], ["O", "2i", 0.398, 0.8554, 0.5557], ["F", "2i", 0.1379, 0.6024, 0.0817], ["F", "2i", 0.1734, 0.8482, 0.9593], ["F", "2i", 0.1794, 0.2171, 0.9717], ["F", "2i", 0.3416, 0.4764, 0.3964], ["F", "2i", 0.3804, 0.4713, 0.7838], ["F", "2i", 0.413, 0.3259, 0.1925]], "relaxed_in": "r²SCAN+U+rVV10 (U = 2.7 eV on Mo)", "starting_structure": "a measured one from the Crystallography Open Database"}, "ground_state": {"method": "r²SCAN+U+rVV10", "program": "dft", "energy_above_hull_meV_per_atom": 277, "magnetic_order": "antiferromagnetic"}, "notes_on_the_results": {"notes": ["The conductivity isn't settled, since the calculation gives its phonons a mean width of 27.4% of their frequencies, counting none as over 100%, which is too wide for the method, whose limit is 8%. That width may be the method's error, since the crystal has stiff bonds, with phonons up to 1678 cm⁻¹, and where such bonds swing, as in a molecular ion, this method can overstate four-phonon scattering. Without four-phonon scattering, whose calculated rates are unsure once they are so high, the mean width would be 5.6%. The fitted force constants give no imaginary phonon.", "Much of the heat would pass by tunnelling between modes, which this method overestimates in a crystal of weakly bound layers, chains or molecules. The solution itself came to 1.07 W/(m K), as a mean over directions. That and the figures below may be far off, and count as no values. In our tests, crystals that were too anharmonic mostly came out at 0.4 to 0.9 times their measured conductivities, but CuI at 4 times. The force constants were fitted to the forces in 70 randomly displaced supercells, with Born charges found by perturbation theory with PBEsol+U, on the crystal as relaxed in that, with a U of 4.38 eV on Mo.", "By direction, the solution came to 1.28 W/(m K) along a, 1.05 along b and 0.91 along c, and its principal values are 0.86, 0.87 and 1.49. The lowest lies 18° from c. The lowest isn't settled, since much of it is tunnelling between modes, which this method overestimates across weakly bound layers or chains. The middle principal value, 0.87, may be too high, since 95% of it is tunnelling between modes, which this method overestimates across weakly bound chains or molecules.", "The heat capacity is 1.98 MJ/(m³ K). In displacements as large as classical thermal motion's, the cubic forces are 12% of the harmonic ones. The strongest bonds set that figure, which says little of a loosely held atom. Over all the modes, most of which carry little heat, the phonons' widths are on average 27.4% of their frequencies, and would be 5.6% without four-phonon scattering. Four-phonon collisions make 54% of the scattering of those that carry the heat.", "Half of the heat is carried by phonons below 39 cm⁻¹, and nine tenths below 301, in a spectrum that reaches 1678 and whose widest gap runs from 866 to 1094. Half is carried by free paths of over 0.59 nm, in modes that hold 1.3% of the heat capacity. Half is carried by phonons that are faster than 1.3 km/s, and half by those that live longer than 0.74 ps. These medians follow whichever modes still carry the heat, so more scattering can raise them.", "By frequency, in steps of 50 cm⁻¹ from zero, the shares of the heat are 56, 12, 3, 10, 8, 1, 4, 1, 0 and 1%, with 4% above 500. By branch, counted from the lowest at each wavevector, the first 6 carry 16, 17, 22, 2, 1 and 1%, and the other 84 together 42%.", "These are the 8 modes with the largest shares of the heat on this mesh of 175 wavevectors, each with its number of equivalent wavevectors, its frequency, speed and lifetime, and their joint share: branch 3 at q = (1/7, 0, 0), ×2, 28 cm⁻¹, 3.0 km/s, 2.0 ps, 9.3%; branch 1 at q = (0, 0, 1/5), ×2, 12 cm⁻¹, 2.0 km/s, 3.7 ps, 6.6%; branch 2 at q = (1/7, 1/5, 0), ×2, 19 cm⁻¹, 1.6 km/s, 2.6 ps, 3.1%; branch 3 at q = (1/7, 0, 1/5), ×2, 39 cm⁻¹, 2.8 km/s, 0.83 ps, 3.0%; branch 2 at q = (1/7, 1/5, −1/5), ×2, 26 cm⁻¹, 1.8 km/s, 2.2 ps, 2.7%; branch 2 at q = (1/7, 0, 0), ×2, 19 cm⁻¹, 2.1 km/s, 0.79 ps, 1.7%; branch 1 at q = (0, 1/5, 0), ×2, 13 cm⁻¹, 1.5 km/s, 1.4 ps, 1.6%; branch 3 at q = (0, 1/5, 0), ×2, 23 cm⁻¹, 2.3 km/s, 0.54 ps, 1.5%. The modes nearest Γ also stand for the longer waves that the mesh misses, so their shares, and those of the lowest frequencies, depend on the mesh. The four-phonon rates are sampled at random, so the lifetime and share of a mode that is scattered mostly that way can be far off.", "It would be 15% higher without four-phonon scattering, the same with one isotope of each element, and the same by relaxation times, which treat every collision as resisting the flow. Tunnelling between modes gives 96% of it, or 1.0 W/(m K), which is left out of the shares of the heat above. In grains of 100 nm, whose walls scatter every phonon, it is 1.07 W/(m K), or 100% as much. That includes 1.0 W/(m K) of tunnelling, which was calculated again with the walls' scattering added to the modes' widths. Of the heat in those grains, tunnelling aside, half is carried below 39 cm⁻¹ and nine tenths below 302, and the lowest three branches carry 53%. Tunnelling isn't calculated again for the mean values without four-phonon scattering and with one isotope of each element, but is held at 1.0 W/(m K).", "By the fitted force constants, the lowest optical mode at Γ is 40 cm⁻¹, with 84% of its kinetic energy on F (27% on F1 and 25% on F5); and the lowest mode of the waves that double the cell, at q = (0, 1/2, 1/2), is 13 cm⁻¹, with 49% of its kinetic energy on F (19% on F5 and 17% on F4), 28% on Mo and 15% on O. Under 40 cm⁻¹ the fit can be off by tens of cm⁻¹, and can hide a weak instability. A mode can be low because its atoms are heavy, so these shares needn't show which atom is held most loosely.", "At 300 K its phonons are strongly damped. Heat then also shifts their frequencies, which is left out, and can change the value by a third or more. The widths and the four-phonon share may be too high, and the conductivity too low, since the crystal has stiff bonds, with phonons up to 1678 cm⁻¹, and where such bonds swing, as in a molecular ion, this method can overstate four-phonon scattering.", "In its harmonic spectrum, by frozen waves, a mode at Γ or on the zone's boundary is too soft, beside the calculation's noise, to be sure of its frequency or that it's real.", "The remaining notes are on the crystal's structure and ground state.", "Its volume ends 6% smaller than in the measured structure from which it began. The calculation leaves out thermal and zero-point expansion.", "The gap in r²SCAN+U+rVV10 may be too narrow, but a U on Mo or W can also open a gap in a crystal that is really a metal.", "A U works against bonds between atoms of Mo or W, and favours moments in their place: in our tests with r²SCAN, it removed the pairs of MoO₂'s measured structure, and took the real La₂Mo₂O₇ from 9 to 67 meV per atom above the hull. This crystal has such bonds, so its energy above the hull is probably too high. Here such atoms have moments and lie near enough to bond, so those moments, the structure and any gap may be false."]}, "run_times": {"this_property": ["Drawing of randomly displaced supercells: 16 s on 4 vCPUs (Intel Xeon).", "r²SCAN+U+rVV10 single point, 56 runs (spin-polarised): from 26 s (240 atoms, 1 k-point) to 4.4 min (300 atoms, 2 k-points) on 16 vCPUs, summing to 66 min.", "r²SCAN+U+rVV10 single point, 18 runs (spin-polarised): from 4 s (180 atoms, 2 k-points) to 6 s (300 atoms, 4 k-points) on one H100 GPU, summing to 82 s.", "PBEsol+U single point (60 atoms, 18 k-points, spin-polarised): 42 s on 4 vCPUs (Intel Xeon 6975P-C).", "PBEsol+U relaxation (60 atoms, 18 k-points, spin-polarised, 20 steps): 14 s on one H100 GPU.", "PBEsol+U relaxation, 2 runs (60 atoms, spin-polarised, 2 steps): 18 s (12 k-points) and 50 s (48 k-points) on 16 vCPUs (AMD EPYC).", "PBEsol+U single point with band energies, 2 runs (60 atoms, 48 k-points, spin-polarised): 98 s (bands at 76 k-points) and 1.7 min (bands at 67 k-points) on 16 vCPUs (AMD EPYC).", "PBEsol+U DFPT permittivity and Born charges with their ground state (60 atoms, 12 k-points, 16-point k-mesh for the field's response in a reduced basis, spin-polarised): 21 min on 16 vCPUs (Intel Xeon).", "phono3py and FourPhonon, phonon Boltzmann transport with three-phonon scattering and randomly sampled four-phonon processes, after a fit of force constants to given forces (30 atoms, 175 three-phonon q-points): 25 min on 32 vCPUs (AMD EPYC).", "Together these used 38 vCPU-hours and 96 s of an H100."]}}